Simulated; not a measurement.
{"formula": "V2WO8", "space_group": "Cm", "property": "point defect", "of": {"defect": "Er on W's site"}, "method": {"name": "r²SCAN supercell at one k-point, searched from several starting structures in PBEsol, corrected for its size, and set against HSE06's band edges, with the 4f electrons of Er held in the core, as many as Er³⁺ has", "program": "VASP 6.6.1, with our DFT code for the band edges and the permittivity, and pydefect 0.10.1 for the correction", "known_error": "This sort of defect wasn't checked systematically, but donors' levels deeper than 0.1 eV were 0.4 eV from measured ones on average, and anion vacancies' 0.6 eV; any level at which the 4f shell of Er gains or loses an electron is missing, and so is any charge that needs one; formation energies were 0.5 eV off for Schottky and Frenkel pairs, nearly all in halides, and a like calculation of neutral oxygen vacancies was 0.8 eV off."}, "notes": ["Charges from +3 to −3 were calculated, in a supercell of 99 atoms whose images lie 11.0 Å apart. There, at one mean-value k-point, away from Γ, VASP relaxed 26 defect structures with PBEsol, and then, with r²SCAN, the best at each charge that the defect held. A relaxation stops, often at its first step in the second functional, once it is predicted to gain under 4 meV more in the first or 8 meV in the second, and that gain is counted. One that runs out of steps may have up to 50 meV left. The size correction (after Kumagai and Oba) uses a static permittivity of 6 to 127 by axis.", "This Er has no valence electron left to give once the defect's charge is −3, so at +3 the further holes are on the host's atoms. Only the nearest neighbours are listed, so longer bonds may be left out.", "The remaining notes are on the crystal's structure and ground state.", "The gap in r²SCAN is typically 20 to 30% too narrow, by our tests."], "caution": "Some of these results are doubtful; see the notes after them.", "structure": {"cell": {"a": 18.967, "b": 3.665, "c": 4.107, "beta": 90.12}, "sites": [["V", "2a", 0, 0, 0], ["V", "2a", 0.3792, 0, 0.2066], ["W", "2a", 0.1899, 0, 0.0252], ["O", "2a", 0.0007, 0, 0.6158], ["O", "2a", 0.0908, 0, 0.0978], ["O", "2a", 0.1898, 0, 0.6052], ["O", "2a", 0.2884, 0, 0.1023], ["O", "2a", 0.3777, 0, 0.5907], ["O", "2a", 0.4806, 0, 0.0955], ["O", "2a", 0.6894, 0, 0.1147], ["O", "2a", 0.8981, 0, 0.112]], "relaxed_in": "r²SCAN", "starting_structure": "a calculated one from the Alexandria database"}, "values": {"stable_charges": null, "transition_levels": null}, "ground_state": {"method": "r²SCAN", "program": "our DFT code", "energy_above_hull_meV_per_atom": 25, "magnetic_order": "none"}, "notes_on_the_results": {"notes": ["The band edges are HSE06's, by our DFT code, 2.7 eV apart. Aligned by the mean electrostatic potential, HSE06's valence-band top lies 0.68 eV below r²SCAN's, and its conduction-band bottom 0.43 eV above r²SCAN's, whose gap is 1.55 eV with the supercell's settings. These values leave out spin–orbit coupling, which hardly changes the ground state's gap. Unless it is said below, a deep level stays put while those edges move, so its depth changes by that edge's shift.", "The defect's levels aren't settled, since at a charge of +3 a run didn't finish or didn't settle.", "The study goes on without counting those runs of the defect, so none of the numbers below is settled. As the Fermi level rises through the gap, the defect's charge goes from +3 to +2, then 0, then −3. (+3/+2) lies 0.49 eV above the valence-band top and 2.17 eV below the conduction-band bottom. (+2/0) lies 1.43 eV above the valence-band top and 1.23 eV below the conduction-band bottom. It takes more than one electron at once (negative U), and there the charge +1 lies 0.46 eV higher. (0/−3) lies 1.53 eV above the valence-band top and 1.13 eV below the conduction-band bottom. It takes more than one electron at once (negative U), and there the charge −1 lies 0.74 eV higher and −2 lies 0.34 eV higher.", "At a charge of −3, it has 5 O at 2.09 to 2.14 Å, where W had 5 O at 1.73 to 1.90 Å (of which 1 O is now 2.69 Å away), and lies 0.9 Å off the site. At a charge of 0, with one unpaired electron and 89% of the atoms' spin on two O, it has 6 O at 2.11 to 2.31 Å, where W had 5 O at 1.73 to 1.90 Å, and lies 0.7 Å off the site, and one O atom has moved 2.0 Å off its site, and two O have formed a bond of 1.35 Å. At a charge of +2, with one unpaired electron and 83% of the atoms' spin on two O, it has 5 O at 2.04 to 2.27 Å, where W had 5 O at 1.73 to 1.90 Å (of which 2 O are now 2.50 to 2.89 Å away), and lies 0.8 Å off the site, and 3 O atoms have moved 2.2 to 2.6 Å off their sites, and two O have formed a bond of 1.32 Å. At a charge of +3, it has 5 O at 2.03 to 2.35 Å, where W had 5 O at 1.73 to 1.90 Å (of which 2 O are now 2.53 to 2.94 Å away), and lies 0.9 Å off the site, and 3 O atoms have moved 2.3 to 2.7 Å off their sites, and two O have formed a bond of 1.29 Å.", "Formation energy, not settled: 4.63 eV with the Fermi level in mid-gap (1.48 eV at the valence-band top and 1.43 eV at the conduction-band bottom), under the conditions of growth that favour the defect most, with chemical potentials, counted from the elements at 0 K, of −9.61 eV for Er and −5.95 eV for W, in equilibrium with O₂ gas at 1000 K and 1 bar, solid V₂O₅ from our own calculations, solid WO₃ from the Materials Project and solid ErVO₄ from the Materials Project. These energies put the crystal 25 meV per atom above its competing phases of other formulas, which is within the functional's error, so it is taken as level with them, which narrows the chemical potentials' range or fixes them.", "At a charge of −2 the defect can capture an electron from the conduction-band bottom, which frees 1.47 eV. Its luminescence isn't settled, since with the atoms held the charge of −3 didn't stay on the defect, so these numbers are only for information. The atoms then move, by 12.3 amu^½ Å in mass-weighted distance, and give 1.41 eV to phonons, so the emission peaks at 0.07 eV. Of that relaxation, 0.28 eV is the correction for the cell's size, mostly for the ions' polarisation beyond it. The motion and its forces are only those within the cell. By the forces that set off that motion, the phonons' mean energy is 46 meV, and so the Huang–Rhys factor is 31. That makes the band 0.60 eV wide at half its height in the cold, and 0.71 eV at 300 K. The two states' parabolas cross 0.00 eV up, which is the classical barrier to capture without light. Any error in HSE06's gap passes into these energies. This capture is at the level (−2/−3), 1.19 eV above the valence-band top and 1.47 eV below the conduction-band bottom. That isn't among the levels above, since the state at a charge of −2 misses being stable by 0.34 eV where it comes nearest. In that state, with one unpaired electron and 68% of the atoms' spin on one O, it has 6 O at 2.07 to 2.36 Å, where W had 6 O at 1.73 to 2.38 Å.", "At a charge of +3 at least one starting structure didn't settle, or rearranged the whole cell, and is left out. The 4f electrons of Er are held in the core, so any band edge, level or trapping that they would bring is left out."]}, "run_times": {"this_property": ["Our DFT code, r²SCAN single point (11 atoms, 60 k-points): 7 s on 4 vCPUs (AMD EPYC).", "Our DFT code, HSE06 single point with band energies (11 atoms, 64 k-points, bands at 5 k-points): 89 s on 16 vCPUs (AMD EPYC).", "Our DFT code, r²SCAN single point with band energies (11 atoms, 189 k-points, bands at 4 k-points): 16 s on 4 vCPUs (AMD EPYC).", "Our DFT code, r²SCAN DFPT Γ-point phonons, permittivity and Born charges with their ground state (11 atoms, 100 k-points, further k-points of its own for the field's response): 35 s on 16 vCPUs (AMD EPYC).", "Our DFT code, r²SCAN DFPT Γ-point phonons with their ground state (11 atoms, 432 k-points): 59 s on 16 vCPUs (AMD EPYC).", "pydefect, finite-size charge corrections, 32 runs: 2 to 5 s each on 4 vCPUs, summing to 84 s.", "Its runs, timed or not, include those on the perfect crystal, and any on an element, but not those behind its hull of competing phases."]}}